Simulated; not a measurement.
{"formula": "IrO2", "space_group": "P4_2/mnm", "property": "relaxed structure and ground state", "method": {"name": "r²SCAN", "program": "dft", "spin_orbit_shift_from": {"band gap": "r²SCAN+SOC", "formation energy": "r²SCAN+SOC"}, "in_general": "The crystal is relaxed with density functional theory in a plane-wave PAW code, using r²SCAN, a meta-GGA functional, with spin. DFT starts from a learned potential's guess (PET-MAD or PET-OMat) where that lies near the starting structure, and from the starting structure too where the guess goes far. A few collinear magnetic orders are tried wherever a moment survives, and the relaxation keeps the starting symmetry unless such an order lowers it. All this is at 0 K, for perfectly ordered crystals, without zero-point energy, spin–orbit coupling, a Hubbard U or long-range dispersion forces."}, "values": {"volume_Å3_per_atom": 10.61, "density_g_per_cm3": 11.7, "formation_energy_eV_per_atom": -0.949, "cohesive_energy_eV_per_atom": 5.22, "band_gap_eV": 0.0, "formation_energy_with_spin_orbit_eV_per_atom": -0.983, "band_gap_with_spin_orbit_eV": 0.0, "magnetic_order": "none"}, "structure": {"cell": {"a": 4.487, "c": 3.162}, "sites": [["Ir", "2a", 0, 0, 0], ["O", "4f", 0.3087, 0.3087, 0]], "relaxed_in": "r²SCAN", "starting_structure": "a measured one from the Crystallography Open Database", "before_relaxation": {"space_group": "P4_2/mnm", "cell": {"a": 4.505, "c": 3.159}, "sites": [["Ir", "2a", 0, 0, 0], ["O", "4f", 0.3077, 0.3077, 0]]}}, "measured": ["Measured at an unlisted temperature: a = 4.505 Å and c = 3.159 Å (Bolzan et al., Acta Crystallographica B, 1997; COD 2101854). The relaxed volume is 0.7% smaller. In the measured cell, the relaxed fractional coordinates put every atom within 0.01 Å of its measured place."], "notes_on_the_results": {"notes": ["Relaxed IrO₂: space group P4_2/mnm, 6 atoms in the primitive cell, 10.61 Å³ per atom, 11.70 g/cm³", "Neighbours: Ir has 6 O (2 at 1.96 and 4 at 1.99 Å) [IrO₆ octahedron, angles 75 to 105°]. O has 3 Ir (1 at 1.96 and 2 at 1.99 Å). The shortest Ir–Ir distance is 3.16 Å.", "Formation energy: −0.949 eV per atom, from fcc Ir (space group Fm-3m) and O₂ molecules.", "Cohesive energy: 5.22 eV per atom, from free atoms. The elements' own are Ir 7.12, O 2.84. The calculated values leave out spin–orbit coupling, which lowers the cohesive energy of this crystal by 0.21 eV per atom, to 5.01. That estimate combines the change in its formation energy with those in the elements' own cohesive energies.", "Magnetism: no moments.", "This is the lowest state found from seven collinear starts. On the structure relaxed from parallel spins, rougher runs with fewer k-points give the states these energies in meV per Ir: parallel, −1.7; no moments, 0. With each relaxed and with the full k-points, none of them keeps its moments.", "Band gap (r²SCAN): none, so it is a metal. The density of states at the Fermi level, averaged over about 0.1 eV, is 0.47 per eV per atom.", "In r²SCAN it is a metal with spin–orbit coupling and without it. The coupling lowers the density of states at the Fermi level by 0.01 per eV per atom, to 0.46.", "In r²SCAN the coupling lowers the formation energy by 0.034 eV per atom, to −0.983."]}, "run_times": {"this_calculation": ["r²SCAN single point, 13 runs: from 3 s (6 atoms, 300 k-points, light settings) to 25 s (12 atoms, 160 k-points, spin-polarised, light settings) on 4 vCPUs, summing to 96 s.", "r²SCAN single point (12 atoms, 192 k-points, spin-polarised, light settings): 5 s on 16 vCPUs (AMD EPYC).", "r²SCAN relaxation, 2 runs (6 atoms, 588 k-points, spin-polarised): 7 s (5 steps) and 7 s (6 steps) on 16 vCPUs (AMD EPYC).", "r²SCAN single point (6 atoms, 300 k-points, spin-polarised, light settings): 13 s on 4 vCPUs (AMD EPYC).", "r²SCAN single point with band energies (6 atoms, 648 k-points, bands at 312 k-points): 10 s on 4 vCPUs (Intel Xeon).", "r²SCAN single point with density of states (6 atoms, 441 k-points, 3,528-point k-mesh for the density of states): 6 s on 4 vCPUs (AMD EPYC).", "r²SCAN+SOC single point with density of states (6 atoms, 441 k-points, 3,528-point k-mesh for the density of states): 8 s on 16 vCPUs (AMD EPYC).", "Together these used 16 vCPU-minutes."]}}